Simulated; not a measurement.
{"formula": "SrAgZnAl2", "space_group": "Imm2", "property": "orbital make-up of the electronic states", "method": {"name": "r²SCAN, with Löwdin's projections of the states", "program": "our DFT code", "known_error": "In our tests on 61 crystals, our DFT code and VASP agreed within 0.05 eV on a centre and 1 point on a share nine times in ten, but another choice of orbitals often changes a share by 10 to 60% of itself, and typically moves a centre by 0.1 eV, or by 0.3 for an early metal's d and 0.7 for a metal's p."}, "notes": ["Our DFT code projects the states on free atoms' orbitals, made orthogonal by Löwdin's method, and our own script averages over energy, so counts and shares are approximate.", "A shell's centre is the mean energy of the middle 80% of its filled states, over all its element's atoms, and its marks are the means around their 10% and 90% points. Its count includes its share of the bonds, so a formally empty shell has one too.", "In our tests against measurement (in arXiv:1505.05245 and arXiv:2007.11150), r²SCAN put the d states of Zn and Cd 1.6 to 3.2 eV too high.", "Energies are from the Fermi level, and states are counted down to −12 eV, or −17 for Zn 3d and Al 3p. A shell may have gaps between its marks, so its centre is a mean and needn't be a level. Weight in a distant band can pull a mark far out, and the centre too.", "Densities of states are of both spins, and are converged to about 5%, except beside narrow peaks and in dips. Those at the Fermi level are averaged over about 0.1 eV, so beside a steep edge they take in its tail.", "The rest of the states lies in shells that aren't named, such as most elements' outer s, or in no orbital, as between the atoms. Most metals' empty p shells aren't projected on, so their neighbours' counts and shares take in part of that weight.", "The empty d shell of Sr is projected on for the shares, and not for the counts.", "The d shell of Sr is wide enough to take in part of the neighbours' states, so its weight at the Fermi level can be too high."], "values": {"filled_shells": {"Ag 4d": {"electrons_per_atom": 9.8, "centre_eV": -5.19, "lower_mark_eV": -6.0, "upper_mark_eV": -4.2}, "Zn 3d": {"electrons_per_atom": 10.0, "centre_eV": -7.43, "lower_mark_eV": -7.6, "upper_mark_eV": -7.2}, "Al 3p": {"electrons_per_atom": 2.8, "centre_eV": -2.47, "lower_mark_eV": -6.2, "upper_mark_eV": -0.4}}, "states_at_the_fermi_level_per_eV_per_atom": 0.45, "mean_states_per_eV_per_atom_in_ranges_from_the_fermi_level": {"−1.5 to 0 eV": 0.45, "−0.3 to 0 eV": 0.54, "0 to 0.3 eV": 0.41, "0 to 1.5 eV": 0.32}, "shares_at_the_fermi_level_percent": {"Al 3p": 45, "Sr 4d": 29, "Ag 4d": 3, "the rest": 23}, "states_at_the_fermi_level_per_eV_per_atom_of_its_element": {"Sr 4d": 0.66, "Ag 4d": 0.069, "Zn 3d": 0.01, "Al 3p": 0.51}}, "structure": {"cell": {"a": 4.443, "b": 4.424, "c": 10.959}, "sites": [["Sr", "2a", 0, 0, 0], ["Ag", "2b", 0, 0.5, 0.2506], ["Zn", "2a", 0, 0, 0.6145], ["Al", "2a", 0, 0, 0.3792], ["Al", "2b", 0, 0.5, 0.7443]], "relaxed_in": "r²SCAN", "starting_structure": "a calculated one from the Alexandria database"}, "ground_state": {"method": "r²SCAN", "program": "our DFT code", "energy_above_hull_meV_per_atom": 60, "magnetic_order": "none"}, "notes_on_the_results": {"notes": ["Within 1.5 eV of the Fermi level the density of states, per eV and atom and averaged over about 0.1 eV, is highest (0.58) at −0.25 eV. It stays above half of that from −2.12 to +1.03 eV, which reaches beyond those 1.5 eV. Within 1.5 eV of the Fermi level it is lowest (0.20) at +1.40 eV."]}, "run_times": {"this_property": ["Our DFT code, r²SCAN single point with density of states, 2 runs (5 atoms, 9×9×9 k-mesh, 16×16×16 k-mesh for the density of states): 13 to 20 s each on 16 vCPUs (AMD EPYC).", "Of these, the runs added for the analysis of the shells (methods run: r²SCAN) used 5.3 vCPU-minutes.", "Of these, the runs added for the analysis of the Fermi level (methods run: r²SCAN) used 3.5 vCPU-minutes.", "A calculation may also rest on runs that weren't added for it."]}}